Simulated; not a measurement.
{"material": "amorphous Be₀.₈Ti₀.₂O₁.₀₃N₀.₁₁ on GaN", "family": "amorphous insulators on GaN and silicon carbide", "design": {"channel": "GaN", "host": "Be", "guest": "Ti", "share": 0.2, "nitrogen": 0.1}, "what": "one periodic stack of amorphous Be₀.₈Ti₀.₂O₁.₀₃N₀.₁₁ and GaN(0001), with two interfaces", "formula": "Be52Ga120Ti13H18N128O75", "method": "Quenched from the melt with the learned potential PET-MAD, and partly relaxed in r²SCAN with the channel's inner planes held. The barriers use this stack's line-up, HSE06 edges for the channel, and dielectric-dependent PBE0 edges for the vibrating glass. The channel is two mirrored halves, whose backs are capped with hydrogen and face each other across a gap.", "check_against_measurements": {"summary": "Barriers for holes were compared with 18 photoemission values from three groups, mostly of simple oxides on GaN. A change of insulator within one group's values was 0.63 eV off, against 1.03 eV for predicting no change, but among the metal oxides alone it was hardly better than predicting no change. Barriers for electrons failed the same check (1.6 eV off, no better than no change), and oxynitrides, the interface's own dipole and the other properties are unchecked.", "properties": {"barrier for holes": {"bar": "missed, with an error in a change of 0.63 eV, where 0.5 was allowed and predicting no change gives 1.03", "least_change_taken_as_resolved": "0.65 eV"}}, "failed": {"barrier for electrons": "an error in a change of 1.63 eV, against a bar of 0.50 and 1.60 for predicting no change"}}, "known_limit": "Against 12 measured cases on GaN and SiC, ten of this method's conduction edges were within about 0.8 eV, as often high as low. MgO's was about 3 eV too low, and that of an oxide of Al and Ti 1.5 eV too high. So a change in the barrier for electrons between insulators was no better than predicting none.", "caveats": ["By our own rule, a cell is partly crystallised if its cations' strongest Bragg peak is over half a perfect crystal's. Glassy ones have 0.15 to 0.4 of it, and some lie between.", "The hybrid's gaps of these glasses can miss those of real films by about 2 eV either way. Silica's is 9.9 eV against a measured 8.9 (Afanas'ev and Stesmans, 2000), and MgO's barriers on GaN are 2.3 eV for holes and 0.1 for electrons, against a measured 1.2 and 2.8 (Supardan and colleagues, 2019)."], "quench_ps": 14.4, "partly_crystallised": false, "strongest_bragg_peak_of_the_cations": 0.173, "barriers_ev": {"electrons": 0.979, "holes": 1.46}, "r2scan_gap_at_one_k_point_ev": 2.398, "largest_force_left_ev_angstrom": 0.36, "structure_from_learned_potential": {"lattice_angstrom": [[9.567, 5.524, 0.0], [-9.567, 5.524, 0.0], [0.0, 0.0, 44.015]], "sites_fractional": [["Ga", 0.0017, 0.5031, 0.6373], ["Ga", 0.1621, 0.8342, 0.6387], ["Ga", 0.0009, 0.0057, 0.6328], ["Ga", 0.1753, 0.3411, 0.6373], ["Ga", 0.3347, 0.6708, 0.633], ["Ga", 0.3297, 0.1601, 0.6366], ["Ga", 0.5025, 0.5073, 0.636], ["Ga", 0.6682, 0.8379, 0.6393], ["Ga", 0.5024, 0.0007, 0.6378], ["Ga", 0.6699, 0.3363, 0.6405], ["Ga", 0.8333, 0.6716, 0.6381], ["Ga", 0.8425, 0.1779, 0.6381], ["N", 0.1643, 0.6703, 0.6224], ["N", 0.3333, 0.9946, 0.6225], ["N", 0.17, 0.1719, 0.6217], ["N", 0.3381, 0.505, 0.6208], ["N", 0.5051, 0.8371, 0.622], ["N", 0.5008, 0.3338, 0.6254], ["N", 0.6691, 0.6725, 0.6228], ["N", 0.831, 0.0059, 0.623], ["N", 0.6694, 0.1709, 0.6245], ["N", 0.8322, 0.5033, 0.6241], ["N", 0.9995, 0.8356, 0.622], ["N", 0.0076, 0.3412, 0.6219], ["Ga", 0.1654, 0.6672, 0.5782], ["Ga", 0.333, 0.9981, 0.5785], ["Ga", 0.1677, 0.1682, 0.5778], ["Ga", 0.3335, 0.4999, 0.5774], ["Ga", 0.5017, 0.8345, 0.5782], ["Ga", 0.5007, 0.3332, 0.5794], ["Ga", 0.6674, 0.6681, 0.5786], ["Ga", 0.8316, 0.0006, 0.5785], ["Ga", 0.6671, 0.1673, 0.5794], ["Ga", 0.8329, 0.5003, 0.5792], ["Ga", 0.0002, 0.8326, 0.5781], ["Ga", 0.0012, 0.3344, 0.5783], ["N", 0.0, 0.5, 0.5639], ["N", 0.1667, 0.8333, 0.5639], ["N", 0.0, 0.0, 0.5639], ["N", 0.1667, 0.3333, 0.5639], ["N", 0.3333, 0.6667, 0.5639], ["N", 0.3333, 0.1667, 0.5639], ["N", 0.5, 0.5, 0.5639], ["N", 0.6667, 0.8333, 0.5639], ["N", 0.5, 0.0, 0.5639], ["N", 0.6667, 0.3333, 0.5639], ["N", 0.8333, 0.6667, 0.5639], ["N", 0.8333, 0.1667, 0.5639], ["Ga", 0.0, 0.5, 0.5194], ["Ga", 0.1667, 0.8333, 0.5194], ["Ga", 0.0, 0.0, 0.5194], ["Ga", 0.1667, 0.3333, 0.5194], ["Ga", 0.3333, 0.6667, 0.5194], ["Ga", 0.3333, 0.1667, 0.5194], ["Ga", 0.5, 0.5, 0.5194], ["Ga", 0.6667, 0.8333, 0.5194], ["Ga", 0.5, 0.0, 0.5194], ["Ga", 0.6667, 0.3333, 0.5194], ["Ga", 0.8333, 0.6667, 0.5194], ["Ga", 0.8333, 0.1667, 0.5194], ["N", 0.1667, 0.6667, 0.5049], ["N", 0.3333, 1.0, 0.5049], ["N", 0.1667, 0.1667, 0.5049], ["N", 0.3333, 0.5, 0.5049], ["N", 0.5, 0.8333, 0.5049], ["N", 0.5, 0.3333, 0.5049], ["N", 0.6667, 0.6667, 0.5049], ["N", 0.8333, 1.0, 0.5049], ["N", 0.6667, 0.1667, 0.5049], ["N", 0.8333, 0.5, 0.5049], ["N", 0.0, 0.8333, 0.5049], ["N", 1.0, 0.3333, 0.5049], ["Ga", 0.1667, 0.6667, 0.4604], ["Ga", 0.3333, 1.0, 0.4604], ["Ga", 0.1667, 0.1667, 0.4604], ["Ga", 0.3333, 0.5, 0.4604], ["Ga", 0.5, 0.8333, 0.4604], ["Ga", 0.5, 0.3333, 0.4604], ["Ga", 0.6667, 0.6667, 0.4604], ["Ga", 0.8333, 1.0, 0.4604], ["Ga", 0.6667, 0.1667, 0.4604], ["Ga", 0.8333, 0.5, 0.4604], ["Ga", 0.0, 0.8333, 0.4604], ["Ga", 1.0, 0.3333, 0.4604], ["N", 0.0, 0.5, 0.4459], ["N", 0.1667, 0.8333, 0.4459], ["N", 0.0, 0.0, 0.4459], ["N", 0.1667, 0.3333, 0.4459], ["N", 0.3333, 0.6667, 0.4459], ["N", 0.3333, 0.1667, 0.4459], ["N", 0.5, 0.5, 0.4459], ["N", 0.6667, 0.8333, 0.4459], ["N", 0.5, 0.0, 0.4459], ["N", 0.6667, 0.3333, 0.4459], ["N", 0.8333, 0.6667, 0.4459], ["N", 0.8333, 0.1667, 0.4459], ["Ga", 0.0, 0.5, 0.4014], ["Ga", 0.1667, 0.8333, 0.4014], ["Ga", 0.0, 0.0, 0.4014], ["Ga", 0.1667, 0.3333, 0.4014], ["Ga", 0.3333, 0.6667, 0.4014], ["Ga", 0.3333, 0.1667, 0.4014], ["Ga", 0.5, 0.5, 0.4014], ["Ga", 0.6667, 0.8333, 0.4014], ["Ga", 0.5, 0.0, 0.4014], ["Ga", 0.6667, 0.3333, 0.4014], ["Ga", 0.8333, 0.6667, 0.4014], ["Ga", 0.8333, 0.1667, 0.4014], ["N", 0.1667, 0.6667, 0.3869], ["N", 0.3333, 1.0, 0.3869], ["N", 0.1667, 0.1667, 0.3869], ["N", 0.3333, 0.5, 0.3869], ["N", 0.5, 0.8333, 0.3869], ["N", 0.5, 0.3333, 0.3869], ["N", 0.6667, 0.6667, 0.3869], ["N", 0.8333, 1.0, 0.3869], ["N", 0.6667, 0.1667, 0.3869], ["N", 0.8333, 0.5, 0.3869], ["N", 0.0, 0.8333, 0.3869], ["N", 1.0, 0.3333, 0.3869], ["H", 0.3333, 1.0, 0.3637], ["H", 0.1667, 0.1667, 0.3637], ["H", 0.3333, 0.5, 0.3637], ["H", 0.5, 0.8333, 0.3637], ["H", 0.6667, 0.6667, 0.3637], ["H", 0.6667, 0.1667, 0.3637], ["H", 0.8333, 0.5, 0.3637], ["H", 0.0, 0.8333, 0.3637], ["H", 1.0, 0.3333, 0.3637], ["Ga", 0.9988, 0.4975, 1.0], ["Ga", 0.1697, 0.8358, 0.0002], ["Ga", 0.0005, 0.0003, 0.9978], ["Ga", 0.1652, 0.3325, 0.001], ["Ga", 0.3308, 0.6629, 0.9989], ["Ga", 0.3307, 0.1661, 0.0013], ["Ga", 0.4925, 0.4968, 0.9979], ["Ga", 0.6702, 0.828, 0.0026], ["Ga", 0.5014, 0.991, 0.9988], ["Ga", 0.6576, 0.3289, 0.0011], ["Ga", 0.8309, 0.6589, 0.0024], ["Ga", 0.8355, 0.1686, 0.9999], ["N", 0.1653, 0.6662, 0.0137], ["N", 0.3401, 0.0009, 0.015], ["N", 0.163, 0.1648, 0.0151], ["N", 0.3316, 0.4995, 0.015], ["N", 0.5001, 0.8267, 0.0146], ["N", 0.4947, 0.3346, 0.0153], ["N", 0.6618, 0.6578, 0.0152], ["N", 0.8351, 0.0008, 0.0142], ["N", 0.6639, 0.1626, 0.0131], ["N", 0.8307, 0.4921, 0.0151], ["N", 0.9979, 0.8314, 0.0138], ["N", 0.9988, 0.3331, 0.0157], ["Ga", 0.1667, 0.6665, 0.0585], ["Ga", 0.335, 0.0005, 0.0589], ["Ga", 0.166, 0.1665, 0.059], ["Ga", 0.3337, 0.5002, 0.0588], ["Ga", 0.4994, 0.8323, 0.0589], ["Ga", 0.4991, 0.3343, 0.0591], ["Ga", 0.665, 0.6644, 0.0593], ["Ga", 0.8348, 0.001, 0.0588], ["Ga", 0.6662, 0.1657, 0.0584], ["Ga", 0.8334, 0.4986, 0.0593], ["Ga", 0.0002, 0.834, 0.0585], ["Ga", 0.0001, 0.3335, 0.0592], ["N", 0.0, 0.5, 0.0735], ["N", 0.1667, 0.8333, 0.0735], ["N", 0.0, 0.0, 0.0735], ["N", 0.1667, 0.3333, 0.0735], ["N", 0.3333, 0.6667, 0.0735], ["N", 0.3333, 0.1667, 0.0735], ["N", 0.5, 0.5, 0.0735], ["N", 0.6667, 0.8333, 0.0735], ["N", 0.5, 0.0, 0.0735], ["N", 0.6667, 0.3333, 0.0735], ["N", 0.8333, 0.6667, 0.0735], ["N", 0.8333, 0.1667, 0.0735], ["Ga", 0.0, 0.5, 0.118], ["Ga", 0.1667, 0.8333, 0.118], ["Ga", 0.0, 0.0, 0.118], ["Ga", 0.1667, 0.3333, 0.118], ["Ga", 0.3333, 0.6667, 0.118], ["Ga", 0.3333, 0.1667, 0.118], ["Ga", 0.5, 0.5, 0.118], ["Ga", 0.6667, 0.8333, 0.118], ["Ga", 0.5, 0.0, 0.118], ["Ga", 0.6667, 0.3333, 0.118], ["Ga", 0.8333, 0.6667, 0.118], ["Ga", 0.8333, 0.1667, 0.118], ["N", 0.1667, 0.6667, 0.1326], ["N", 0.3333, 1.0, 0.1326], ["N", 0.1667, 0.1667, 0.1326], ["N", 0.3333, 0.5, 0.1326], ["N", 0.5, 0.8333, 0.1326], ["N", 0.5, 0.3333, 0.1326], ["N", 0.6667, 0.6667, 0.1326], ["N", 0.8333, 1.0, 0.1326], ["N", 0.6667, 0.1667, 0.1326], ["N", 0.8333, 0.5, 0.1326], ["N", 0.0, 0.8333, 0.1326], ["N", 1.0, 0.3333, 0.1326], ["Ga", 0.1667, 0.6667, 0.177], ["Ga", 0.3333, 1.0, 0.177], ["Ga", 0.1667, 0.1667, 0.177], ["Ga", 0.3333, 0.5, 0.177], ["Ga", 0.5, 0.8333, 0.177], ["Ga", 0.5, 0.3333, 0.177], ["Ga", 0.6667, 0.6667, 0.177], ["Ga", 0.8333, 1.0, 0.177], ["Ga", 0.6667, 0.1667, 0.177], ["Ga", 0.8333, 0.5, 0.177], ["Ga", 0.0, 0.8333, 0.177], ["Ga", 1.0, 0.3333, 0.177], ["N", 0.0, 0.5, 0.1916], ["N", 0.1667, 0.8333, 0.1916], ["N", 0.0, 0.0, 0.1916], ["N", 0.1667, 0.3333, 0.1916], ["N", 0.3333, 0.6667, 0.1916], ["N", 0.3333, 0.1667, 0.1916], ["N", 0.5, 0.5, 0.1916], ["N", 0.6667, 0.8333, 0.1916], ["N", 0.5, 0.0, 0.1916], ["N", 0.6667, 0.3333, 0.1916], ["N", 0.8333, 0.6667, 0.1916], ["N", 0.8333, 0.1667, 0.1916], ["Ga", 0.0, 0.5, 0.236], ["Ga", 0.1667, 0.8333, 0.236], ["Ga", 0.0, 0.0, 0.236], ["Ga", 0.1667, 0.3333, 0.236], ["Ga", 0.3333, 0.6667, 0.236], ["Ga", 0.3333, 0.1667, 0.236], ["Ga", 0.5, 0.5, 0.236], ["Ga", 0.6667, 0.8333, 0.236], ["Ga", 0.5, 0.0, 0.236], ["Ga", 0.6667, 0.3333, 0.236], ["Ga", 0.8333, 0.6667, 0.236], ["Ga", 0.8333, 0.1667, 0.236], ["N", 0.1667, 0.6667, 0.2506], ["N", 0.3333, 1.0, 0.2506], ["N", 0.1667, 0.1667, 0.2506], ["N", 0.3333, 0.5, 0.2506], ["N", 0.5, 0.8333, 0.2506], ["N", 0.5, 0.3333, 0.2506], ["N", 0.6667, 0.6667, 0.2506], ["N", 0.8333, 1.0, 0.2506], ["N", 0.6667, 0.1667, 0.2506], ["N", 0.8333, 0.5, 0.2506], ["N", 0.0, 0.8333, 0.2506], ["N", 1.0, 0.3333, 0.2506], ["H", 0.3333, 1.0, 0.2737], ["H", 0.1667, 0.1667, 0.2737], ["H", 0.3333, 0.5, 0.2737], ["H", 0.5, 0.8333, 0.2737], ["H", 0.6667, 0.6667, 0.2737], ["H", 0.6667, 0.1667, 0.2737], ["H", 0.8333, 0.5, 0.2737], ["H", 0.0, 0.8333, 0.2737], ["H", 1.0, 0.3333, 0.2737], ["Ti", 0.5967, 0.3307, 0.7191], ["O", 0.2057, 0.8888, 0.961], ["O", 0.8847, 0.5295, 0.7762], ["Ti", 0.6845, 0.0027, 0.7776], ["O", 0.8625, 0.1709, 0.7711], ["O", 0.061, 0.6381, 0.7315], ["N", 0.2019, 0.3624, 0.6799], ["Be", 0.9775, 0.6671, 0.7561], ["O", 0.9992, 0.1807, 0.7231], ["O", 0.985, 0.3308, 0.9126], ["Be", 0.0778, 0.8052, 0.8908], ["O", 0.8927, 0.234, 0.6783], ["O", 0.1979, 0.8227, 0.8641], ["O", 0.9275, 0.7345, 0.8762], ["Be", 0.4143, 0.7825, 0.936], ["Be", 0.859, 0.3529, 0.6927], ["Be", 0.9933, 0.4779, 0.8328], ["O", 0.7199, 0.8233, 0.9619], ["Be", 0.1985, 0.4026, 0.7841], ["Ti", 0.4616, 0.1283, 0.7725], ["Be", 0.5038, 0.0183, 0.9262], ["O", 0.8544, 0.3235, 0.7306], ["O", 0.0437, 0.0154, 0.9568], ["Ti", 0.1373, 0.9539, 0.7782], ["Be", 0.736, 0.4715, 0.9456], ["Be", 0.012, 0.3436, 0.9502], ["O", 0.4964, 0.5265, 0.6787], ["Be", 0.392, 0.6827, 0.7357], ["Be", 0.4089, 0.2039, 0.8363], ["Be", 0.8472, 0.1689, 0.923], ["O", 0.5045, 0.7362, 0.8174], ["Ti", 0.6371, 0.6556, 0.706], ["O", 0.3189, 0.1151, 0.8661], ["Ti", 0.704, 0.5153, 0.7718], ["O", 0.8626, 0.0302, 0.9169], ["O", 0.5012, 0.9731, 0.7745], ["N", 0.5075, 0.5715, 0.8708], ["O", 0.6196, 0.3368, 0.9601], ["Be", 0.8221, 0.9397, 0.821], ["Be", 0.4485, 0.7808, 0.8439], ["O", 0.2958, 0.4713, 0.9075], ["O", 0.0964, 0.7916, 0.6804], ["Be", 0.8657, 0.8737, 0.7624], ["O", 0.604, 0.2329, 0.8731], ["N", 0.4225, 0.3095, 0.7118], ["O", 0.5308, 0.6768, 0.7327], ["O", 0.8722, 0.1965, 0.959], ["Be", 0.2091, 0.0901, 0.8932], ["O", 0.6905, 0.6564, 0.9146], ["Ti", 0.9012, 0.3684, 0.7725], ["Be", 0.4642, 0.1861, 0.8904], ["O", 0.9892, 0.5045, 0.68], ["N", 0.6866, 0.5359, 0.7323], ["Be", 0.0678, 0.2371, 0.8336], ["Ti", 0.9739, 0.8649, 0.697], ["O", 0.5394, 0.7834, 0.9154], ["Be", 0.0393, 0.2547, 0.6922], ["O", 0.3525, 0.4923, 0.7896], ["O", 0.0856, 0.7013, 0.9165], ["Ti", 0.6779, 0.9261, 0.9328], ["O", 0.1197, 0.2706, 0.8006], ["O", 0.151, 0.9658, 0.8184], ["O", 0.4111, 0.8334, 0.7252], ["Be", 0.3616, 0.5738, 0.8782], ["O", 0.3239, 0.1689, 0.9599], ["N", 0.491, 0.1221, 0.7275], ["O", 0.1163, 0.0027, 0.725], ["O", 0.0997, 0.4707, 0.7703], ["O", 0.9208, 0.0989, 0.8257], ["Be", 0.4104, 0.6491, 0.7923], ["O", 0.1063, 0.3276, 0.8622], ["Be", 0.0491, 0.647, 0.696], ["Be", 0.2489, 0.5242, 0.6901], ["Be", 0.1879, 0.0167, 0.9487], ["O", 0.8284, 0.2123, 0.866], ["O", 0.5293, 0.946, 0.9574], ["Be", 0.9811, 0.1404, 0.79], ["O", 0.3265, 0.6528, 0.9566], ["O", 0.2391, 0.8767, 0.7673], ["O", 0.7013, 0.3372, 0.6831], ["Be", 0.8225, 0.1817, 0.8317], ["Be", 0.3002, 0.4983, 0.9468], ["O", 0.3161, 0.6767, 0.8651], ["Be", 0.2161, 0.8464, 0.9282], ["Be", 0.5392, 0.0063, 0.7144], ["O", 0.1609, 0.3702, 0.9603], ["O", 0.7885, 0.4548, 0.9135], ["O", 0.614, 0.5811, 0.7975], ["O", 0.1252, 0.61, 0.82], ["Be", 0.6924, 0.1674, 0.8824], ["O", 0.988, 0.4764, 0.9575], ["O", 0.1408, 0.1727, 0.9046], ["O", 0.3187, 0.6715, 0.6746], ["O", 0.95, 0.7846, 0.7661], ["Be", 0.9731, 0.3364, 0.8756], ["Be", 0.8546, 0.1729, 0.7324], ["Be", 0.1842, 0.618, 0.7897], ["O", 0.6984, 0.0253, 0.7275], ["O", 0.454, 0.5028, 0.9556], ["Be", 0.1342, 0.5527, 0.738], ["Be", 0.0143, 0.0705, 0.9268], ["Be", 0.3464, 0.8404, 0.8781], ["O", 0.8205, 0.6961, 0.6802], ["O", 0.6787, 0.0788, 0.8161], ["Be", 0.8788, 0.5794, 0.8658], ["N", 0.7106, 0.5136, 0.8593], ["Ti", 0.4985, 0.5098, 0.9117], ["Be", 0.1593, 0.6588, 0.8548], ["Be", 0.3629, 0.8501, 0.7594], ["O", 0.2895, 0.0891, 0.6751], ["O", 0.9829, 0.9958, 0.6745], ["O", 0.6622, 0.8273, 0.6818], ["O", 0.4715, 0.9247, 0.854], ["Be", 0.2306, 0.9603, 0.8463], ["Be", 0.6661, 0.388, 0.8862], ["Ti", 0.7352, 0.6864, 0.8719], ["O", 0.4548, 0.121, 0.9214], ["O", 0.16, 0.952, 0.9105], ["N", 0.7447, 0.8787, 0.7864], ["O", 0.3269, 0.6995, 0.7732], ["Be", 0.1646, 0.3184, 0.8944], ["O", 0.2553, 0.5498, 0.7241], ["O", 0.6726, 0.0886, 0.9133], ["O", 0.7965, 0.619, 0.9613], ["O", 0.7538, 0.8062, 0.84], ["O", 0.4961, 0.9638, 0.6787], ["O", 0.4447, 0.3537, 0.8291], ["N", 0.9916, 0.5151, 0.8687], ["O", 0.3054, 0.1376, 0.7665], ["Be", 0.6481, 0.7394, 0.81], ["O", 0.0047, 0.0342, 0.7704], ["Be", 0.3588, 0.3883, 0.6917], ["Be", 0.7425, 0.7082, 0.9468], ["Be", 0.4577, 0.4591, 0.8045], ["Ti", 0.9776, 0.5155, 0.9151], ["Be", 0.5336, 0.0427, 0.83], ["Be", 0.4001, 0.8142, 0.6903], ["Be", 0.4703, 0.2325, 0.9441], ["Be", 0.733, 0.9203, 0.7102], ["O", 0.5075, 0.3526, 0.9037], ["Ti", 0.3186, 0.116, 0.7148], ["O", 0.8994, 0.3411, 0.8146], ["O", 0.3603, 0.8623, 0.9141], ["O", 0.6115, 0.32, 0.7691], ["O", 0.4537, 0.1154, 0.817], ["Be", 0.5453, 0.4647, 0.8523], ["O", 0.8259, 0.8613, 0.7255], ["Be", 0.0435, 0.0845, 0.7371]]}, "structure_after_r2scan": {"lattice_angstrom": [[9.567, 5.524, 0.0], [-9.567, 5.524, 0.0], [0.0, 0.0, 44.015]], "sites_fractional": [["Ga", 0.9997, 0.5009, 0.6368], ["Ga", 0.1599, 0.8316, 0.6384], ["Ga", 0.9996, 0.0038, 0.6328], ["Ga", 0.1738, 0.3399, 0.6378], ["Ga", 0.3333, 0.6699, 0.6333], ["Ga", 0.3286, 0.1581, 0.6369], ["Ga", 0.5007, 0.5055, 0.6365], ["Ga", 0.6672, 0.8369, 0.6391], ["Ga", 0.5009, 0.9993, 0.6381], ["Ga", 0.6685, 0.3353, 0.6407], ["Ga", 0.8312, 0.67, 0.638], ["Ga", 0.8408, 0.1762, 0.6382], ["N", 0.1629, 0.6686, 0.6222], ["N", 0.3317, 0.9929, 0.6226], ["N", 0.1693, 0.1705, 0.622], ["N", 0.3368, 0.5041, 0.6212], ["N", 0.5038, 0.8361, 0.6221], ["N", 0.4993, 0.3326, 0.6255], ["N", 0.6668, 0.6709, 0.6229], ["N", 0.8304, 0.0047, 0.623], ["N", 0.6681, 0.1697, 0.6247], ["N", 0.8304, 0.5019, 0.6239], ["N", 0.9977, 0.8339, 0.6218], ["N", 0.0062, 0.339, 0.6219], ["Ga", 0.1653, 0.6671, 0.5782], ["Ga", 0.3329, 0.998, 0.5786], ["Ga", 0.1677, 0.1682, 0.578], ["Ga", 0.3334, 0.4998, 0.5777], ["Ga", 0.5015, 0.8344, 0.5783], ["Ga", 0.5005, 0.3331, 0.5795], ["Ga", 0.667, 0.6678, 0.5787], ["Ga", 0.8315, 0.0005, 0.5785], ["Ga", 0.667, 0.1673, 0.5795], ["Ga", 0.8326, 0.5002, 0.5792], ["Ga", 0.9999, 0.8324, 0.578], ["Ga", 0.0012, 0.3342, 0.5783], ["N", 0.0, 0.5, 0.5639], ["N", 0.1667, 0.8333, 0.5639], ["N", 0.0, 0.0, 0.5639], ["N", 0.1667, 0.3333, 0.5639], ["N", 0.3333, 0.6667, 0.5639], ["N", 0.3333, 0.1667, 0.5639], ["N", 0.5, 0.5, 0.5639], ["N", 0.6667, 0.8333, 0.5639], ["N", 0.5, 0.0, 0.5639], ["N", 0.6667, 0.3333, 0.5639], ["N", 0.8333, 0.6667, 0.5639], ["N", 0.8333, 0.1667, 0.5639], ["Ga", 0.0, 0.5, 0.5194], ["Ga", 0.1667, 0.8333, 0.5194], ["Ga", 0.0, 0.0, 0.5194], ["Ga", 0.1667, 0.3333, 0.5194], ["Ga", 0.3333, 0.6667, 0.5194], ["Ga", 0.3333, 0.1667, 0.5194], ["Ga", 0.5, 0.5, 0.5194], ["Ga", 0.6667, 0.8333, 0.5194], ["Ga", 0.5, 0.0, 0.5194], ["Ga", 0.6667, 0.3333, 0.5194], ["Ga", 0.8333, 0.6667, 0.5194], ["Ga", 0.8333, 0.1667, 0.5194], ["N", 0.1667, 0.6667, 0.5049], ["N", 0.3333, 1.0, 0.5049], ["N", 0.1667, 0.1667, 0.5049], ["N", 0.3333, 0.5, 0.5049], ["N", 0.5, 0.8333, 0.5049], ["N", 0.5, 0.3333, 0.5049], ["N", 0.6667, 0.6667, 0.5049], ["N", 0.8333, 1.0, 0.5049], ["N", 0.6667, 0.1667, 0.5049], ["N", 0.8333, 0.5, 0.5049], ["N", 0.0, 0.8333, 0.5049], ["N", 1.0, 0.3333, 0.5049], ["Ga", 0.1667, 0.6667, 0.4604], ["Ga", 0.3333, 1.0, 0.4604], ["Ga", 0.1667, 0.1667, 0.4604], ["Ga", 0.3333, 0.5, 0.4604], ["Ga", 0.5, 0.8333, 0.4604], ["Ga", 0.5, 0.3333, 0.4604], ["Ga", 0.6667, 0.6667, 0.4604], ["Ga", 0.8333, 1.0, 0.4604], ["Ga", 0.6667, 0.1667, 0.4604], ["Ga", 0.8333, 0.5, 0.4604], ["Ga", 0.0, 0.8333, 0.4604], ["Ga", 1.0, 0.3333, 0.4604], ["N", 0.0, 0.5, 0.4459], ["N", 0.1667, 0.8333, 0.4459], ["N", 0.0, 0.0, 0.4459], ["N", 0.1667, 0.3333, 0.4459], ["N", 0.3333, 0.6667, 0.4459], ["N", 0.3333, 0.1667, 0.4459], ["N", 0.5, 0.5, 0.4459], ["N", 0.6667, 0.8333, 0.4459], ["N", 0.5, 0.0, 0.4459], ["N", 0.6667, 0.3333, 0.4459], ["N", 0.8333, 0.6667, 0.4459], ["N", 0.8333, 0.1667, 0.4459], ["Ga", 0.0, 0.5, 0.4014], ["Ga", 0.1667, 0.8333, 0.4014], ["Ga", 0.0, 0.0, 0.4014], ["Ga", 0.1667, 0.3333, 0.4014], ["Ga", 0.3333, 0.6667, 0.4014], ["Ga", 0.3333, 0.1667, 0.4014], ["Ga", 0.5, 0.5, 0.4014], ["Ga", 0.6667, 0.8333, 0.4014], ["Ga", 0.5, 0.0, 0.4014], ["Ga", 0.6667, 0.3333, 0.4014], ["Ga", 0.8333, 0.6667, 0.4014], ["Ga", 0.8333, 0.1667, 0.4014], ["N", 0.1667, 0.6667, 0.3869], ["N", 0.3333, 1.0, 0.3869], ["N", 0.1667, 0.1667, 0.3869], ["N", 0.3333, 0.5, 0.3869], ["N", 0.5, 0.8333, 0.3869], ["N", 0.5, 0.3333, 0.3869], ["N", 0.6667, 0.6667, 0.3869], ["N", 0.8333, 1.0, 0.3869], ["N", 0.6667, 0.1667, 0.3869], ["N", 0.8333, 0.5, 0.3869], ["N", 0.0, 0.8333, 0.3869], ["N", 1.0, 0.3333, 0.3869], ["H", 0.3333, 1.0, 0.3637], ["H", 0.1667, 0.1667, 0.3637], ["H", 0.3333, 0.5, 0.3637], ["H", 0.5, 0.8333, 0.3637], ["H", 0.6667, 0.6667, 0.3637], ["H", 0.6667, 0.1667, 0.3637], ["H", 0.8333, 0.5, 0.3637], ["H", 0.0, 0.8333, 0.3637], ["H", 1.0, 0.3333, 0.3637], ["Ga", 0.9994, 0.4981, 0.9997], ["Ga", 0.1702, 0.8356, 0.0007], ["Ga", 0.0012, 0.0004, 0.9979], ["Ga", 0.166, 0.3334, 0.0007], ["Ga", 0.3319, 0.6635, 0.9988], ["Ga", 0.3307, 0.1653, 0.0022], ["Ga", 0.493, 0.4969, 0.9976], ["Ga", 0.6716, 0.8281, 0.0025], ["Ga", 0.5026, 0.9915, 0.9992], ["Ga", 0.6588, 0.33, 0.0014], ["Ga", 0.8316, 0.6589, 0.0021], ["Ga", 0.8365, 0.1692, 0.9999], ["N", 0.1663, 0.666, 0.0136], ["N", 0.3408, 0.0005, 0.0153], ["N", 0.1634, 0.1656, 0.0151], ["N", 0.3326, 0.5, 0.0148], ["N", 0.5015, 0.8269, 0.0145], ["N", 0.4956, 0.335, 0.0153], ["N", 0.6627, 0.6577, 0.0151], ["N", 0.8358, 0.0011, 0.0142], ["N", 0.6651, 0.1636, 0.0132], ["N", 0.8316, 0.4926, 0.0151], ["N", 0.9983, 0.8315, 0.0138], ["N", 0.9998, 0.334, 0.0156], ["Ga", 0.1667, 0.6663, 0.0585], ["Ga", 0.3351, 0.0003, 0.0592], ["Ga", 0.1657, 0.1667, 0.059], ["Ga", 0.3338, 0.5002, 0.0587], ["Ga", 0.4995, 0.8322, 0.0589], ["Ga", 0.4991, 0.3345, 0.0592], ["Ga", 0.665, 0.6643, 0.0592], ["Ga", 0.8348, 0.001, 0.0587], ["Ga", 0.6663, 0.1658, 0.0584], ["Ga", 0.8336, 0.4988, 0.0593], ["Ga", 1.0, 0.8339, 0.0585], ["Ga", 0.0002, 0.3337, 0.0592], ["N", 0.0, 0.5, 0.0735], ["N", 0.1667, 0.8333, 0.0735], ["N", 0.0, 0.0, 0.0735], ["N", 0.1667, 0.3333, 0.0735], ["N", 0.3333, 0.6667, 0.0735], ["N", 0.3333, 0.1667, 0.0735], ["N", 0.5, 0.5, 0.0735], ["N", 0.6667, 0.8333, 0.0735], ["N", 0.5, 0.0, 0.0735], ["N", 0.6667, 0.3333, 0.0735], ["N", 0.8333, 0.6667, 0.0735], ["N", 0.8333, 0.1667, 0.0735], ["Ga", 0.0, 0.5, 0.118], ["Ga", 0.1667, 0.8333, 0.118], ["Ga", 0.0, 0.0, 0.118], ["Ga", 0.1667, 0.3333, 0.118], ["Ga", 0.3333, 0.6667, 0.118], ["Ga", 0.3333, 0.1667, 0.118], ["Ga", 0.5, 0.5, 0.118], ["Ga", 0.6667, 0.8333, 0.118], ["Ga", 0.5, 0.0, 0.118], ["Ga", 0.6667, 0.3333, 0.118], ["Ga", 0.8333, 0.6667, 0.118], ["Ga", 0.8333, 0.1667, 0.118], ["N", 0.1667, 0.6667, 0.1326], ["N", 0.3333, 1.0, 0.1326], ["N", 0.1667, 0.1667, 0.1326], ["N", 0.3333, 0.5, 0.1326], ["N", 0.5, 0.8333, 0.1326], ["N", 0.5, 0.3333, 0.1326], ["N", 0.6667, 0.6667, 0.1326], ["N", 0.8333, 1.0, 0.1326], ["N", 0.6667, 0.1667, 0.1326], ["N", 0.8333, 0.5, 0.1326], ["N", 0.0, 0.8333, 0.1326], ["N", 1.0, 0.3333, 0.1326], ["Ga", 0.1667, 0.6667, 0.177], ["Ga", 0.3333, 1.0, 0.177], ["Ga", 0.1667, 0.1667, 0.177], ["Ga", 0.3333, 0.5, 0.177], ["Ga", 0.5, 0.8333, 0.177], ["Ga", 0.5, 0.3333, 0.177], ["Ga", 0.6667, 0.6667, 0.177], ["Ga", 0.8333, 1.0, 0.177], ["Ga", 0.6667, 0.1667, 0.177], ["Ga", 0.8333, 0.5, 0.177], ["Ga", 0.0, 0.8333, 0.177], ["Ga", 1.0, 0.3333, 0.177], ["N", 0.0, 0.5, 0.1916], ["N", 0.1667, 0.8333, 0.1916], ["N", 0.0, 0.0, 0.1916], ["N", 0.1667, 0.3333, 0.1916], ["N", 0.3333, 0.6667, 0.1916], ["N", 0.3333, 0.1667, 0.1916], ["N", 0.5, 0.5, 0.1916], ["N", 0.6667, 0.8333, 0.1916], ["N", 0.5, 0.0, 0.1916], ["N", 0.6667, 0.3333, 0.1916], ["N", 0.8333, 0.6667, 0.1916], ["N", 0.8333, 0.1667, 0.1916], ["Ga", 0.0, 0.5, 0.236], ["Ga", 0.1667, 0.8333, 0.236], ["Ga", 0.0, 0.0, 0.236], ["Ga", 0.1667, 0.3333, 0.236], ["Ga", 0.3333, 0.6667, 0.236], ["Ga", 0.3333, 0.1667, 0.236], ["Ga", 0.5, 0.5, 0.236], ["Ga", 0.6667, 0.8333, 0.236], ["Ga", 0.5, 0.0, 0.236], ["Ga", 0.6667, 0.3333, 0.236], ["Ga", 0.8333, 0.6667, 0.236], ["Ga", 0.8333, 0.1667, 0.236], ["N", 0.1667, 0.6667, 0.2506], ["N", 0.3333, 1.0, 0.2506], ["N", 0.1667, 0.1667, 0.2506], ["N", 0.3333, 0.5, 0.2506], ["N", 0.5, 0.8333, 0.2506], ["N", 0.5, 0.3333, 0.2506], ["N", 0.6667, 0.6667, 0.2506], ["N", 0.8333, 1.0, 0.2506], ["N", 0.6667, 0.1667, 0.2506], ["N", 0.8333, 0.5, 0.2506], ["N", 0.0, 0.8333, 0.2506], ["N", 1.0, 0.3333, 0.2506], ["H", 0.3333, 1.0, 0.2737], ["H", 0.1667, 0.1667, 0.2737], ["H", 0.3333, 0.5, 0.2737], ["H", 0.5, 0.8333, 0.2737], ["H", 0.6667, 0.6667, 0.2737], ["H", 0.6667, 0.1667, 0.2737], ["H", 0.8333, 0.5, 0.2737], ["H", 0.0, 0.8333, 0.2737], ["H", 1.0, 0.3333, 0.2737], ["Ti", 0.596, 0.3365, 0.7199], ["O", 0.2048, 0.8855, 0.9613], ["O", 0.892, 0.5342, 0.7768], ["Ti", 0.6779, 0.0023, 0.7775], ["O", 0.8583, 0.167, 0.771], ["O", 0.0529, 0.6302, 0.7299], ["N", 0.1982, 0.361, 0.6806], ["Be", 0.0043, 0.6818, 0.759], ["O", 0.9927, 0.1718, 0.7232], ["O", 0.9846, 0.3309, 0.9125], ["Be", 0.0795, 0.8052, 0.8912], ["O", 0.8882, 0.2293, 0.6785], ["O", 0.201, 0.8246, 0.8645], ["O", 0.9316, 0.7383, 0.876], ["Be", 0.4194, 0.788, 0.9364], ["Be", 0.8559, 0.3499, 0.693], ["Be", 0.0024, 0.4813, 0.8322], ["O", 0.7229, 0.8232, 0.9616], ["Be", 0.1941, 0.409, 0.7854], ["Ti", 0.4745, 0.1381, 0.7732], ["Be", 0.5086, 0.0243, 0.9259], ["O", 0.8519, 0.3198, 0.7304], ["O", 0.0457, 0.0161, 0.9569], ["Ti", 0.1202, 0.9397, 0.7805], ["Be", 0.7401, 0.4692, 0.9453], ["Be", 0.012, 0.3445, 0.9504], ["O", 0.4941, 0.5207, 0.6792], ["Be", 0.3845, 0.6818, 0.7372], ["Be", 0.4043, 0.2062, 0.8364], ["Be", 0.8504, 0.1706, 0.9229], ["O", 0.5037, 0.7405, 0.8183], ["Ti", 0.6329, 0.6568, 0.7062], ["O", 0.3175, 0.1142, 0.8661], ["Ti", 0.7151, 0.5309, 0.7717], ["O", 0.8659, 0.0318, 0.9168], ["O", 0.4848, 0.9732, 0.7747], ["N", 0.5128, 0.5815, 0.8712], ["O", 0.6207, 0.3357, 0.96], ["Be", 0.8195, 0.9426, 0.8212], ["Be", 0.4547, 0.7877, 0.8454], ["O", 0.2988, 0.4732, 0.9073], ["O", 0.0919, 0.7871, 0.6798], ["Be", 0.857, 0.8702, 0.7622], ["O", 0.6079, 0.2304, 0.8714], ["N", 0.4142, 0.3072, 0.7149], ["O", 0.5257, 0.6812, 0.7319], ["O", 0.8735, 0.1954, 0.9589], ["Be", 0.2117, 0.0907, 0.8937], ["O", 0.6934, 0.6555, 0.9143], ["Ti", 0.9034, 0.3727, 0.7727], ["Be", 0.4705, 0.1933, 0.8892], ["O", 0.9847, 0.4991, 0.6791], ["N", 0.6854, 0.5415, 0.7321], ["Be", 0.0679, 0.2374, 0.8331], ["Ti", 0.9712, 0.8593, 0.6968], ["O", 0.5443, 0.7894, 0.9157], ["Be", 0.035, 0.2512, 0.6929], ["O", 0.3496, 0.4929, 0.7919], ["O", 0.0888, 0.7008, 0.9166], ["Ti", 0.6828, 0.9302, 0.9334], ["O", 0.1193, 0.2695, 0.7999], ["O", 0.1446, 0.9598, 0.8195], ["O", 0.3978, 0.8345, 0.7256], ["Be", 0.3649, 0.5795, 0.8788], ["O", 0.3259, 0.1631, 0.9607], ["N", 0.4969, 0.1293, 0.7276], ["O", 0.1119, 0.9942, 0.7252], ["O", 0.0935, 0.4651, 0.7695], ["O", 0.919, 0.1002, 0.8252], ["Be", 0.4017, 0.6475, 0.7946], ["O", 0.1083, 0.327, 0.8619], ["Be", 0.0437, 0.6408, 0.6953], ["Be", 0.2447, 0.5241, 0.6907], ["Be", 0.1872, 0.013, 0.9491], ["O", 0.8306, 0.211, 0.8657], ["O", 0.5329, 0.9513, 0.9576], ["Be", 0.9788, 0.1408, 0.7897], ["O", 0.3316, 0.6556, 0.9564], ["O", 0.1758, 0.7978, 0.7734], ["O", 0.6971, 0.3387, 0.6835], ["Be", 0.823, 0.1849, 0.8311], ["Be", 0.3024, 0.4996, 0.9465], ["O", 0.3215, 0.6835, 0.8665], ["Be", 0.218, 0.8448, 0.9287], ["Be", 0.5375, 0.0085, 0.7141], ["O", 0.1619, 0.3729, 0.9601], ["O", 0.7877, 0.4517, 0.9127], ["O", 0.615, 0.5856, 0.7973], ["O", 0.1368, 0.6118, 0.8207], ["Be", 0.6956, 0.1665, 0.8821], ["O", 0.985, 0.4748, 0.9574], ["O", 0.1449, 0.1748, 0.9051], ["O", 0.3154, 0.6712, 0.6748], ["O", 0.9332, 0.7749, 0.7674], ["Be", 0.9751, 0.3343, 0.8754], ["Be", 0.851, 0.1703, 0.7331], ["Be", 0.1943, 0.6805, 0.7905], ["O", 0.691, 0.0217, 0.7279], ["O", 0.4547, 0.5001, 0.955], ["Be", 0.1274, 0.5473, 0.7386], ["Be", 0.0174, 0.0725, 0.927], ["Be", 0.3497, 0.845, 0.8789], ["O", 0.8166, 0.6948, 0.6798], ["O", 0.6753, 0.0856, 0.8154], ["Be", 0.8854, 0.5856, 0.8648], ["N", 0.7168, 0.5182, 0.8581], ["Ti", 0.5022, 0.5131, 0.911], ["Be", 0.1649, 0.661, 0.8553], ["Be", 0.3528, 0.844, 0.7594], ["O", 0.2943, 0.0906, 0.6757], ["O", 0.985, 0.993, 0.6744], ["O", 0.6617, 0.8291, 0.6815], ["O", 0.4756, 0.9319, 0.855], ["Be", 0.2321, 0.962, 0.8476], ["Be", 0.6754, 0.389, 0.8836], ["Ti", 0.7375, 0.6872, 0.8709], ["O", 0.4625, 0.1312, 0.9205], ["O", 0.1617, 0.9523, 0.911], ["N", 0.7392, 0.8817, 0.7861], ["O", 0.3314, 0.7023, 0.7733], ["Be", 0.1692, 0.3194, 0.8939], ["O", 0.2511, 0.55, 0.7244], ["O", 0.676, 0.092, 0.9134], ["O", 0.7978, 0.617, 0.961], ["O", 0.7551, 0.8078, 0.8392], ["O", 0.4918, 0.9624, 0.679], ["O", 0.4428, 0.3569, 0.831], ["N", 0.9951, 0.5161, 0.8686], ["O", 0.2957, 0.093, 0.7664], ["Be", 0.645, 0.7395, 0.8103], ["O", 0.0024, 0.0284, 0.771], ["Be", 0.3547, 0.3868, 0.6932], ["Be", 0.7456, 0.7077, 0.9464], ["Be", 0.4595, 0.4659, 0.8068], ["Ti", 0.9782, 0.5146, 0.9142], ["Be", 0.5365, 0.055, 0.8321], ["Be", 0.3923, 0.8135, 0.6909], ["Be", 0.472, 0.2233, 0.9467], ["Be", 0.729, 0.9192, 0.7105], ["O", 0.5103, 0.3615, 0.8951], ["Ti", 0.3186, 0.1138, 0.7155], ["O", 0.9042, 0.3434, 0.8148], ["O", 0.3645, 0.8681, 0.9147], ["O", 0.6178, 0.3319, 0.7693], ["O", 0.451, 0.1193, 0.8175], ["Be", 0.5388, 0.4532, 0.8575], ["O", 0.8224, 0.8612, 0.7256], ["Be", 0.037, 0.0752, 0.7371]]}, "definitions": "The barrier for holes is the channel's valence edge less the insulator's, and that for electrons is the insulator's conduction edge less the channel's. By our own rule, the glass's valence edge passes over one filled level for every 20 anions, which in oxides usually puts it 0.2 to 0.7 eV under the highest, and with nitrogen can put it further. Its conduction edge passes over up to as many empty levels that are spread over fewer than ten atoms.", "run_times": ["r²SCAN and HSE06 on the channel's crystal (4 atoms): 11 s on 16 vCPUs (Intel Xeon).", "melt, quench and vibrations of the glass with PET-MAD, 6 runs (139 atoms): 2,732 to 3,923 s each on 4 vCPUs (AMD EPYC, Intel Xeon).", "r²SCAN relaxation of the glass in the DFT code, 6 runs (139 atoms): 199 to 431 s each on 16 vCPUs (AMD EPYC, Intel Xeon).", "levels of the glass in the DFT code, once with HSE06 and twice with dielectric-dependent PBE0, 6 runs (139 atoms): 222 to 507 s each on 16 vCPUs (AMD EPYC, Intel Xeon).", "melt and quench of the insulator on the channel with PET-MAD, 10 runs (316 atoms): 957 to 1,997 s each on 16 vCPUs (AMD EPYC, Intel Xeon).", "r²SCAN relaxation of the stack in the DFT code, 10 runs (406 atoms): 292 to 930 s each on 16 vCPUs (AMD EPYC, Intel Xeon)."]}